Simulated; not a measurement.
{"formula": "Zr2CoRh", "space_group": "Pmn2_1", "property": "altermagnetism and spin splitting", "method": {"name": "r²SCAN", "program": "The DFT code and BoltzTraP2 26.3.1", "known_error": "Its classing of a given order agreed with a second analysis for all 137 antiferromagnets in our tests, and r²SCAN overstated the largest splitting by 40% in the one metal that we set against photoemission (Yang et al., arXiv:2405.12575)."}, "notes": ["In the calculated order, spins are opposed in all of the Co–Co pairs at 4.20 Å and in none at 4.37 Å. The real crystal's pattern can be another.", "The remaining notes are on the crystal's structure and ground state.", "r²SCAN puts the magnetic metals Cr, Fe and Co too low in energy beside many of their compounds, so one that has been made can seem unstable, most of all where that element is among its competing phases.", "r²SCAN can give a metal moments that are too large, or that the real one lacks, and can choose the wrong order."], "caution": "Some of these results are doubtful; see the notes after them.", "structure": {"cell": {"a": 4.373, "b": 6.084, "c": 5.195}, "sites": [["Zr", "2a", 0, 0.0724, 0], ["Zr", "2a", 0, 0.5771, 0.2225], ["Co", "2a", 0, 0.2026, 0.5305], ["Rh", "2a", 0, 0.7025, 0.7037]], "relaxed_in": "r²SCAN", "starting_structure": "a calculated one from the Open Quantum Materials Database"}, "values": {"is_altermagnet": true, "largest_spin_moment_within_a_sphere_μB": 0.99, "wave_type": "d", "mean_splitting_in_the_top_1_eV_of_filled_states_eV": 0.051, "mean_splitting_in_the_bottom_1_eV_of_empty_states_eV": 0.048, "largest_splitting_in_those_filled_states_eV": 0.395, "largest_spin_polarisation_of_a_current_percent": null, "is_clearly_below_other_sorts_of_order": false, "best_other_order_less_best_altermagnet_meV_per_magnetic_atom": 2.0}, "ground_state": {"method": "r²SCAN", "program": "dft", "energy_above_hull_meV_per_atom": 80, "magnetic_order": "antiferromagnetic"}, "notes_on_the_results": {"notes": ["It is an altermagnet, of d-wave type. No translation or inversion takes one spin's atoms to the other's, but a twofold screw rotation does. So the two spins' bands are split, with a sign that changes across two surfaces through Γ. Of the orders that were searched, the best that isn't an altermagnet lies within 4 meV per Co of it, which is too close to rank. An order that alternates from cell to cell is no altermagnet. For each of the 7 distinct ways to double the cell, the one that is most like this order was also run, with no atom moved from this order's own relaxed structure. The lowest of those, which alternates across the (010) planes, lies within 4 meV per Co of it, which is too close to rank. The energy that is given for the best other order counts the lowest of the doubled cells too.", "The splittings leave out spin–orbit coupling, and are between each band and the same band of the other spin at its k-point. A mean splitting is over a mesh of 1,009 k-points that is skewed to keep off the planes where symmetry allows no splitting. The largest splitting found in the top 1 eV of the filled states is 0.40 eV, between −0.55 and −0.16 eV from the Fermi level, at a point near k = (0.46, 0.35, 0.36). Bands are paired in order of energy, which understates a splitting where they cross. By BoltzTraP2, at 300 K and with one relaxation time for both spins, a current is polarised by 1% at most, which is less than the k-mesh resolves. Here k is in the reciprocal axes of the conventional cell."]}, "run_times": {"this_property": ["r²SCAN single point with band energies (8 atoms, 672 k-points, bands at 504 k-points, spin-polarised): 56 s on 16 vCPUs (Intel Xeon).", "BoltzTraP2, band interpolation and Boltzmann transport for one spin (8 atoms, 7 bands, 402 irreducible k-points): 2 s on 16 vCPUs (AMD EPYC).", "r²SCAN single point, 12 runs (spin-polarised): from 17 s to 98 s (both of those: 16 atoms, 192 k-points) on 16 vCPUs, summing to 9.7 min.", "Together these used 2.9 vCPU-hours."]}}